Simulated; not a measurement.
{"material": "amorphous SiO₂/largely crystalline HfO₂ with an oxide layer of 50% Sn and 50% Sr", "family": "dipole layers between amorphous silica and largely crystalline hafnia", "design": {"dopant": "Sr", "codopant": "Sn", "share": 50}, "added_cations_1e14_per_cm2": {"Sn": 3.63, "Sr": 3.63}, "method": "Learned potentials made this structure. NEP89 quenched the two films, and PET-MAD relaxed them, and then, with every mass set to 25 u, melted the middle of the stack at 5000 K, held it at 3200 K for 4.5 ps, cooled it to 1400 K in 9 ps and then to 100 K, and relaxed it. r²SCAN at 500 eV (PAW, Γ point, dipole correction) then relaxed it for up to 12 steps, towards 0.12 eV/Å. Atoms tagged 0 stayed where the potentials put them, and those tagged 2 moved as one body. The undoped stacks' and crystalline oxides' values were calculated beforehand in the DFT code, with the same PAW files. A threshold shift is the vacuum step of a blank, which is the same stack with a layer of HfO₂, less this stack's.", "check_against_measurements": "This method missed its check: for six elements, differences between mean shifts were 0.32 V off, where 0.25 was allowed and predicting no change gives 0.44. That supports a large change's direction, and not its size. The other quantities are unchecked. No measured shift was compared for Sn. Measured with Sr alone, in other stacks: the most negative of five caps of unknown dose (Kirsch et al., Applied Physics Letters, 2008), whose shifts were 0.25 to 0.6 V in size (Sivasubramani et al., VLSI Symposium 2007).", "limits": "There is no silicon channel, gate metal or fixed charge, and the layer was put at the interface by hand. The potentials have no explicit long-range electrostatics. PET-MAD's energies favour large dipoles more than r²SCAN's do, so it probably exaggerates differences between layers. The slab's free faces can set its gap. The melt's height is fixed by an assumed volume for each oxide, which the added thickness mostly repeats.", "note": "This is one small glass. Its step scatters from glass to glass by 0.6 to 1.2 V, depending on the layer, so only the mean of many is a prediction. A state's shares are as the DFT code divides it among the atoms, and another division would give other shares.", "zero_of_the_shifts": "The blank only adds HfO₂ to HfO₂, which should shift nothing, yet its vacuum step lies 0.26 ± 0.05 V from that of the stack with no layer, for an unknown cause. So the zero of these shifts is unsure by about that much, and those from the blank were mostly more negative than the measured ones.", "threshold_shift_of_all_cells_V": {"mean": -0.624, "standard_error": 0.077, "cells": 123, "mean_from_the_stack_with_no_layer": -0.378}, "r2SCAN": {"vacuum_step_hafnia_less_silica_eV": -0.887, "slab_gap_eV": 2.657, "highest_filled_state_shares": {"O": 0.96, "Si": 0.0, "Hf": 0.04, "Sn": 0.0, "Sr": 0.0}, "lowest_empty_state_shares": {"O": 0.56, "Si": 0.04, "Hf": 0.03, "Sn": 0.36, "Sr": 0.01}, "threshold_shift_V": -0.343, "largest_force_left_eV_per_angstrom": 0.872, "dopants": {"Sn": {"effective_coordination_number": 4.65, "oxygen_bond_angstrom": 2.013, "share_of_its_oxygens_on_Si": 0.44, "share_of_its_oxygens_on_Hf": 0.56}, "Sr": {"effective_coordination_number": 6.15, "oxygen_bond_angstrom": 2.619, "share_of_its_oxygens_on_Si": 0.46, "share_of_its_oxygens_on_Hf": 0.71}}, "Si_O_Si_bridges": 41, "oxygens_on_one_Si": 14, "O_O_bonds": 0}, "structure_from_the_learned_potentials": {"cell_angstrom": [10.5, 10.5, 29.0], "elements": "O Si O O Si Si O O O O O Si O Si O Si O O Si O O O O Si Si O Si O Si O Si O O O Si Si O O Si O O O Si O Si O Si Si Si O O O Si Si O O O Si O O O O O O O Si O O O O O O O O O Hf Hf O O O O O O O O Hf O O O O O O O Hf O O O O O O Hf Hf O O O O Hf O Hf Hf O O O Hf Hf O O O O Hf O O O Hf O Hf O O O Hf Hf Hf O Hf O Hf O Hf Hf Hf Hf O O Hf O O O O O O Sn Sr O Sr O Sn O Sr O O Sr Sn O Sn", "tags": "10000011001001100010110110111100101010111001000100110000111000100000101021221112222212211222121221111221111112211112122111212222222222111122111111111111111111111111", "positions_angstrom": [[8.226, 9.386, 9.529], [5.124, 1.172, 6.108], [5.323, 3.706, 8.446], [8.865, 1.651, 5.81], [7.66, 2.62, 6.329], [10.136, 1.412, 6.781], [9.466, 1.347, 10.024], [6.082, 10.077, 11.151], [8.237, 4.099, 6.077], [4.528, 6.225, 8.452], [10.111, 9.787, 11.628], [8.641, 9.618, 7.937], [7.549, 8.554, 5.086], [9.075, 2.364, 16.587], [2.671, 2.527, 11.888], [0.167, 6.698, 8.472], [8.772, 8.165, 7.235], [3.753, 8.69, 8.913], [2.919, 10.077, 9.309], [9.89, 0.076, 7.659], [9.515, 4.001, 10.042], [0.546, 10.154, 18.154], [0.75, 8.021, 7.675], [0.608, 8.599, 11.003], [9.495, 0.849, 11.547], [2.434, 0.303, 7.971], [7.032, 8.889, 10.553], [5.553, 1.97, 12.68], [2.72, 2.452, 10.276], [3.302, 3.907, 9.719], [5.025, 7.752, 8.496], [9.002, 6.321, 5.267], [3.47, 0.958, 10.057], [10.246, 2.674, 7.809], [10.472, 3.45, 13.066], [6.013, 2.256, 8.642], [7.963, 0.983, 12.097], [3.163, 4.462, 7.048], [10.176, 2.715, 9.44], [7.588, 9.389, 14.149], [6.257, 1.956, 10.185], [3.552, 1.296, 5.727], [1.809, 5.321, 6.746], [5.49, 9.848, 18.032], [9.44, 5.14, 6.295], [1.423, 5.681, 8.299], [2.34, 0.419, 6.361], [7.556, 7.887, 13.526], [8.935, 7.883, 5.627], [7.305, 10.165, 7.213], [1.717, 9.436, 10.195], [0.631, 4.679, 12.15], [4.047, 4.688, 8.44], [1.264, 8.144, 6.126], [5.156, 1.198, 7.745], [0.493, 4.634, 6.026], [6.146, 7.855, 9.666], [6.43, 1.143, 11.568], [1.231, 2.38, 9.774], [9.471, 5.82, 7.773], [0.996, 1.225, 5.956], [10.416, 8.448, 5.223], [8.898, 7.011, 13.932], [2.024, 6.709, 5.88], [6.22, 2.295, 5.617], [6.49, 9.203, 6.165], [7.465, 2.416, 7.933], [5.609, 8.139, 7.02], [10.387, 7.382, 9.979], [2.268, 9.375, 5.839], [9.049, 4.133, 13.48], [5.518, 10.246, 5.43], [4.526, 4.95, 23.864], [0.463, 4.857, 20.192], [7.01, 10.199, 22.097], [8.485, 3.199, 23.483], [9.738, 6.64, 19.707], [5.766, 8.484, 20.169], [9.259, 2.242, 18.222], [1.76, 3.196, 22.098], [4.528, 8.448, 23.861], [7.007, 3.2, 22.101], [9.732, 3.208, 21.896], [4.528, 1.449, 23.861], [9.294, 3.966, 16.284], [5.895, 4.95, 22.391], [4.485, 10.201, 21.904], [3.171, 1.712, 19.874], [1.081, 3.386, 14.268], [1.76, 6.696, 22.1], [2.086, 1.444, 23.911], [9.78, 1.451, 23.85], [5.712, 1.391, 20.267], [0.647, 4.946, 22.383], [7.486, 6.592, 16.507], [7.34, 8.45, 23.912], [2.085, 4.944, 23.913], [1.835, 2.661, 17.247], [0.338, 1.67, 20.222], [2.574, 8.166, 16.831], [5.356, 3.008, 16.047], [0.65, 8.445, 22.381], [4.482, 6.701, 21.905], [10.162, 1.425, 15.8], [3.623, 2.645, 14.866], [8.499, 5.027, 19.462], [1.6, 1.322, 18.713], [7.558, 1.855, 16.101], [4.429, 6.515, 19.777], [0.65, 1.445, 22.38], [7.341, 1.448, 23.911], [3.222, 8.186, 19.796], [4.334, 4.887, 16.087], [6.749, 8.178, 18.144], [3.86, 9.702, 16.515], [2.086, 8.447, 23.911], [6.358, 6.872, 13.926], [7.009, 6.699, 22.101], [1.763, 10.197, 22.095], [8.373, 5.262, 15.116], [8.012, 9.475, 17.109], [3.334, 4.928, 19.232], [9.778, 4.952, 23.857], [4.514, 3.279, 19.742], [9.78, 8.448, 23.852], [8.486, 6.697, 23.485], [4.48, 3.204, 21.906], [9.733, 6.7, 21.896], [7.338, 4.949, 23.914], [3.231, 3.195, 23.49], [8.486, 10.198, 23.481], [5.897, 1.448, 22.39], [9.736, 10.2, 21.896], [3.232, 10.195, 23.487], [0.4, 8.339, 20.292], [5.595, 6.403, 15.813], [0.425, 6.96, 18.066], [1.638, 8.523, 18.657], [3.232, 6.695, 23.49], [5.898, 8.45, 22.389], [9.58, 3.495, 19.855], [5.66, 4.924, 20.334], [5.224, 2.923, 17.932], [4.555, 10.274, 19.781], [2.275, 0.026, 15.42], [3.64, 5.202, 12.97], [5.168, 0.796, 15.717], [8.289, 7.941, 19.324], [5.284, 6.779, 17.961], [3.032, 10.327, 18.312], [6.914, 10.37, 15.762], [2.063, 5.264, 17.008], [6.609, 4.403, 15.171], [8.955, 5.711, 11.414], [1.19, 7.674, 12.203], [1.789, 5.956, 13.149], [10.336, 1.929, 12.464], [9.053, 10.294, 19.527], [5.348, 8.487, 15.865], [1.226, 6.414, 14.921], [0.296, 8.59, 15.6], [4.011, 3.245, 13.033], [7.625, 8.025, 11.83], [1.631, 1.878, 15.413]]}, "structure_after_r2SCAN": {"cell_angstrom": [10.5, 10.5, 29.0], "elements": "O Si O O Si Si O O O O O Si O Si O Si O O Si O O O O Si Si O Si O Si O Si O O O Si Si O O Si O O O Si O Si O Si Si Si O O O Si Si O O O Si O O O O O O O Si O O O O O O O O O Hf Hf O O O O O O O O Hf O O O O O O O Hf O O O O O O Hf Hf O O O O Hf O Hf Hf O O O Hf Hf O O O O Hf O O O Hf O Hf O O O Hf Hf Hf O Hf O Hf O Hf Hf Hf Hf O O Hf O O O O O O Sn Sr O Sr O Sn O Sr O O Sr Sn O Sn", "tags": "10000011001001100010110110111100101010111001000100110000111000100000101021221112222212211222121221111221111112211112122111212222222222111122111111111111111111111111", "positions_angstrom": [[8.256, 9.413, 9.508], [5.124, 1.172, 6.108], [5.323, 3.706, 8.446], [8.865, 1.651, 5.81], [7.66, 2.62, 6.329], [10.136, 1.412, 6.781], [9.62, 1.184, 9.96], [6.239, 10.095, 11.236], [8.237, 4.099, 6.077], [4.528, 6.225, 8.452], [10.094, 9.626, 11.623], [8.641, 9.618, 7.937], [7.549, 8.554, 5.086], [9.518, 1.702, 16.203], [3.007, 2.511, 11.89], [0.167, 6.698, 8.472], [8.772, 8.165, 7.235], [3.753, 8.69, 8.913], [2.909, 10.06, 9.308], [9.89, 0.076, 7.659], [9.475, 3.809, 10.008], [1.121, 9.373, 17.555], [0.75, 8.021, 7.675], [0.627, 8.511, 10.985], [9.611, 0.699, 11.482], [2.434, 0.303, 7.971], [7.089, 8.89, 10.528], [5.822, 2.115, 12.78], [2.828, 2.447, 10.296], [3.323, 3.923, 9.71], [5.025, 7.752, 8.496], [9.002, 6.321, 5.267], [3.508, 0.918, 10.044], [10.246, 2.674, 7.809], [10.824, 3.15, 12.869], [6.013, 2.256, 8.642], [8.126, 1.029, 12.058], [3.163, 4.462, 7.048], [10.263, 2.598, 9.43], [8.155, 8.934, 13.988], [6.269, 1.963, 10.204], [3.552, 1.296, 5.727], [1.809, 5.321, 6.746], [6.194, 9.244, 17.476], [9.44, 5.14, 6.295], [1.423, 5.681, 8.299], [2.34, 0.419, 6.361], [7.987, 7.532, 13.211], [8.935, 7.883, 5.627], [7.305, 10.165, 7.213], [1.706, 9.405, 10.188], [0.8, 4.412, 11.921], [4.047, 4.688, 8.44], [1.264, 8.144, 6.126], [5.156, 1.198, 7.745], [0.493, 4.634, 6.026], [6.137, 7.915, 9.648], [6.556, 1.195, 11.618], [1.32, 2.388, 9.82], [9.471, 5.82, 7.773], [0.996, 1.225, 5.956], [10.416, 8.448, 5.223], [9.351, 6.658, 13.378], [2.024, 6.709, 5.88], [6.22, 2.295, 5.617], [6.49, 9.203, 6.165], [7.465, 2.416, 7.933], [5.609, 8.139, 7.02], [10.432, 7.303, 10.001], [2.268, 9.375, 5.839], [9.391, 3.733, 13.356], [5.518, 10.246, 5.43], [5.18, 4.168, 23.287], [1.106, 4.082, 19.63], [7.664, 9.417, 21.52], [9.139, 2.418, 22.906], [10.359, 5.852, 19.216], [6.359, 7.732, 19.579], [9.604, 1.394, 17.805], [2.414, 2.414, 21.521], [5.182, 7.666, 23.284], [7.661, 2.418, 21.524], [10.386, 2.426, 21.319], [5.182, 0.667, 23.284], [9.917, 3.288, 16.094], [6.549, 4.168, 21.814], [5.139, 9.419, 21.327], [3.862, 0.889, 19.268], [1.466, 2.998, 14.059], [2.414, 5.914, 21.523], [2.74, 0.662, 23.334], [10.434, 0.67, 23.273], [6.379, 0.639, 19.657], [1.3, 4.165, 21.806], [8.171, 6.289, 16.01], [7.994, 7.669, 23.335], [2.739, 4.162, 23.336], [2.127, 1.95, 16.89], [0.979, 0.87, 19.657], [3.082, 7.381, 16.138], [5.974, 2.342, 15.329], [1.304, 7.663, 21.803], [5.135, 5.92, 21.328], [10.555, 0.756, 15.329], [3.847, 2.046, 14.658], [9.118, 4.256, 18.976], [2.227, 0.496, 18.188], [8.01, 1.258, 15.627], [5.063, 5.732, 19.197], [1.304, 0.664, 21.803], [7.994, 0.666, 23.334], [3.791, 7.313, 19.132], [4.889, 4.257, 14.919], [7.399, 7.49, 17.669], [4.218, 9.002, 15.822], [2.74, 7.666, 23.334], [6.861, 6.369, 13.444], [7.663, 5.917, 21.524], [2.416, 9.415, 21.518], [9.267, 4.865, 15.028], [8.642, 8.954, 16.741], [3.962, 4.162, 18.63], [10.432, 4.17, 23.28], [5.161, 2.529, 19.117], [10.434, 7.666, 23.275], [9.14, 5.916, 22.907], [5.134, 2.423, 21.329], [10.387, 5.918, 21.318], [7.992, 4.167, 23.337], [3.885, 2.413, 22.913], [9.14, 9.416, 22.904], [6.551, 0.667, 21.812], [10.39, 9.418, 21.318], [3.886, 9.414, 22.91], [1.042, 7.581, 19.713], [6.231, 5.781, 15.281], [1.034, 6.092, 17.584], [2.202, 7.688, 18.018], [3.886, 5.913, 22.913], [6.552, 7.668, 21.812], [10.212, 2.722, 19.29], [6.29, 4.128, 19.738], [5.669, 2.332, 17.2], [5.194, 9.566, 19.192], [2.598, -0.6, 14.902], [3.404, 5.342, 12.976], [5.6, 0.184, 15.181], [8.927, 7.179, 18.807], [5.937, 6.023, 17.375], [3.648, 9.498, 17.704], [7.269, 9.759, 15.575], [2.479, 4.481, 16.464], [7.361, 4.0, 15.154], [8.601, 5.266, 11.379], [1.313, 7.699, 12.23], [1.533, 5.894, 13.004], [10.663, 1.628, 12.319], [9.668, 9.56, 19.042], [5.848, 7.888, 15.348], [0.757, 5.693, 14.831], [0.182, 8.531, 15.203], [4.046, 3.443, 13.225], [7.783, 7.89, 11.601], [2.009, 1.285, 14.986]]}, "run_times": ["melt and quench of 2 cells with the learned potential PET-MAD, 64 runs (164 atoms): 2,154 to 6,388 s each on 4 vCPUs (AMD EPYC, Intel Xeon).", "r²SCAN relaxation, 127 runs (164 atoms): 113 to 1,072 s each on 16 vCPUs (AMD EPYC, Intel Xeon).", "HSE06 single point, 3 runs (164 atoms): 432 to 1,224 s each on 16 vCPUs (AMD EPYC, Intel Xeon)."]}